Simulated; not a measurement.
{"formula": "Mg2IrSn", "space_group": "P6_3/mmc", "property": "Mössbauer parameters", "of": {"nucleus": "119Sn"}, "method": {"name": "r²SCAN", "program": "dft", "known_error": "In our tests its isomer shifts missed 27 measured ones by 0.12 mm/s on average, and its splittings were typically a quarter off, and too large for tin(II)."}, "notes": ["The parameters are for atoms at rest. Velocities are for the γ ray of 23.87 keV. The splitting has the sign of eQVzz, for the excited level's tabulated quadrupole moment Q of −132 mb (Stone, IAEA, INDC(NDS)-0833, 2021).", "The isomer shift is against CaSnO₃ or SnO₂, from the density at the nucleus by a straight line that is fitted to the measured shifts of 27 sites. How well it ranks similar crystals hasn't been tested.", "Spin–orbit coupling is left out, which can move the gradients at and beside Ir and Sn. In our tests it moved some heavy elements' by next to nothing, and Bi's in Bi₂Se₃ by over half."], "structure": {"cell": {"a": 4.533, "c": 8.618}, "sites": [["Mg", "4f", "1/3", "2/3", 0.576], ["Ir", "2c", "1/3", "2/3", 0.25], ["Sn", "2b", 0, 0, 0.25]], "relaxed_in": "r²SCAN", "starting_structure": "a calculated one from the Open Quantum Materials Database"}, "values": {"sites": {"Sn": {"isomer_shift_mm_per_s": 1.62, "quadrupole_splitting_mm_per_s": -2.39, "Vzz_1e21_V_per_m2": 28.9, "asymmetry": 0, "Vzz_axis": "along c"}}}, "ground_state": {"method": "r²SCAN", "program": "dft", "energy_above_hull_meV_per_atom": 0, "magnetic_order": "none"}, "notes_on_the_results": {"notes": ["By Löwdin's projections, Sn's valence shell holds 1.57 s and 3.47 p electrons, of which the p orbital along the axis of Vzz holds 1.04 electrons, and the two across it 1.21 each on average. These counts move charge from anions to cations, so they compare only between sites with like neighbours, and to about 0.03 electron. In our tests an imbalance of under 0.2 electron followed the gradient poorly. In a few test crystals an s electron was worth about +3.6 mm/s of shift, and a p electron −0.4."]}, "run_times": {"this_property": ["r²SCAN single point with electric field gradients (8 atoms, 3,240 k-points): 16 s on 16 vCPUs (AMD EPYC).", "r²SCAN single point with electric field gradients (8 atoms, 1,568 k-points): 21 s on 4 vCPUs (AMD EPYC).", "r²SCAN single point (8 atoms, 726 k-points): 17 s on 4 vCPUs (AMD EPYC).", "Together these used 6.8 vCPU-minutes."]}}